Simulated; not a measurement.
{"material": "amorphous Al₆₂La₃₈ oxide", "nominal_atomic_percent": {"Al": 24.8, "La": 15.2, "O": 60.0}, "how_its_cells_were_made": "The learned potential PET-MAD-S 1.6 cooled 6 melts of about 100 atoms (starting temperature 3300 to 3800 K) at 74 to 84 K/ps, with its pressure corrected to DFT's, to 45% of their starting temperature, and then to 300 K in a few ps. VASP, in r²SCAN+rVV10 without spin, then relaxed each glass's atoms and volume at 0 K. Springs kept the hot anions from pairing. So fast a quench leaves more disorder than a real glass has, and the composition may really crystallise or unmix.", "cell": "Number 4 of 6. One cell's values scatter about the glass's.", "atoms_in_the_cell": {"Al": 24, "La": 16, "O": 60}, "structure": {"method": "A learned potential's quench, last relaxed in r²SCAN+rVV10 by our DFT code.", "cubic_cell_side_angstrom": 11.183, "positions_angstrom": {"Al": [[10.48, 0.39, 1.32], [10.63, 9.71, 8.73], [1.81, 6.99, 2.27], [3.69, 3.96, 5.79], [5.21, 10.58, 0.01], [4.51, 2.06, 11.09], [4.35, 2.3, 3.07], [6.17, 10.11, 5.68], [4.67, 4.34, 9.56], [9.1, 3.19, 8.23], [3.24, 10.96, 5.07], [0.93, 8.11, 10.91], [8.6, 5.73, 5.76], [6.01, 5.22, 1.18], [2.44, 6.55, 8.72], [0.94, 0.95, 6.98], [11.15, 7.39, 6.72], [0.27, 1.9, 9.88], [3.57, 5.39, 3.42], [7.44, 5.49, 8.55], [8.0, 8.34, 4.26], [8.24, 8.24, 7.34], [10.7, 1.92, 3.96], [2.44, 3.17, 8.69]], "La": [[8.13, 2.98, 0.25], [3.07, 7.94, 5.63], [10.9, 5.26, 9.85], [8.68, 8.47, 0.43], [7.45, 0.16, 9.29], [1.27, 3.28, 1.51], [7.15, 0.32, 2.76], [2.72, 10.91, 1.79], [3.07, 10.47, 8.8], [9.09, 0.25, 6.05], [0.59, 4.33, 5.82], [0.08, 9.19, 3.57], [6.98, 2.98, 5.29], [5.46, 7.89, 9.63], [9.61, 5.46, 2.62], [5.21, 8.15, 2.12]], "O": [[2.37, 0.1, 6.54], [9.17, 9.95, 9.64], [3.62, 0.95, 3.87], [5.24, 3.69, 6.39], [10.23, 9.86, 1.49], [6.12, 1.25, 11.04], [7.91, 7.37, 5.79], [9.73, 2.11, 9.6], [1.79, 6.71, 10.32], [11.18, 3.57, 3.56], [6.09, 2.31, 3.04], [8.48, 4.42, 9.49], [8.01, 4.76, 7.06], [0.9, 8.42, 5.74], [5.13, 5.6, 2.63], [8.9, 1.11, 1.29], [6.77, 0.47, 5.2], [5.78, 5.48, 8.94], [8.35, 4.73, 4.4], [4.22, 8.99, 0.08], [1.47, 1.52, 8.59], [4.47, 9.96, 5.94], [10.0, 8.39, 7.62], [2.43, 3.28, 6.87], [3.66, 0.4, 10.85], [0.27, 6.96, 3.07], [7.73, 7.23, 8.66], [2.28, 5.28, 2.11], [0.92, 9.36, 9.63], [0.29, 0.84, 2.78], [4.02, 2.67, 9.44], [3.63, 3.62, 3.98], [5.06, 10.66, 1.88], [7.67, 4.77, 1.44], [5.29, 3.98, 0.04], [1.63, 8.49, 1.32], [6.43, 9.12, 4.19], [1.25, 3.42, 10.11], [6.13, 6.84, 0.43], [9.18, 9.6, 4.59], [9.01, 1.58, 4.16], [3.26, 7.27, 3.29], [5.34, 10.34, 9.21], [10.53, 7.3, 10.97], [2.42, 9.82, 3.99], [3.05, 5.56, 5.27], [8.31, 7.6, 2.73], [10.42, 4.19, 0.74], [10.91, 11.01, 7.6], [3.46, 7.89, 8.18], [7.33, 9.73, 7.05], [1.03, 6.36, 7.67], [10.64, 3.85, 7.73], [3.15, 4.93, 8.86], [0.09, 1.7, 5.64], [3.58, 2.26, 1.46], [6.85, 9.78, 0.1], [10.28, 6.19, 5.79], [0.51, 1.02, 0.19], [8.1, 1.95, 7.47]]}}, "density": {"method": "The volume that VASP's r²SCAN+rVV10 gave after the learned potential's quench.", "known_error": "It was 4% from the measured density (root mean square) in 45 oxide glasses and dense films.", "g_per_cm3": 4.55}, "thermal_conductivity": {"method": "Calculated by the harmonic theory of Allen and Feldman, in r²SCAN+rVV10 without spin, by our plane-wave PAW DFT code. That relaxed the cell's atoms again at its volume, to 0.003 eV/Å, and found its force constants by perturbation theory, at 500 eV and Γ. They were interpolated to 4×4×4 wavevectors, with the long-ranged forces of the Born charges. A mode's diffusivity sums its couplings to the others by the heat flux, and we gave that sum's delta function a Gaussian's standard deviation of 1.2 meV, which is four spacings of the lower half of the modes. The modes have Bose–Einstein statistics, and the structure is frozen at every temperature. Anharmonicity, the long free paths of sound waves, any electrons' heat and a film's interfaces are left out.", "known_error": "It usually reads low, and it failed its check on films. For about 55 bulk oxide glasses at room temperature, it gave a median 0.8 of the measured value, and 0.65 to 1.1 for eight in ten. About a quarter of those were measured as diffusivities, which we multiplied by our own heat capacities. For 19 oxide and nitride films the median was 0.8 too, but that range was 0.5 to 1.6, and it predicted the changes between one laboratory's films no better than assuming none. In–Zn and In–Ga–Zn oxides read 0.45 to 0.75, and no oxide of Hf or Zr could be checked. Other temperatures are nearly unchecked, and the cold values can be much lower still, as Si₃N₄'s was at 100 K.", "at_300_k_w_per_m_k": 0.819, "along_x_y_and_z_at_300_k_w_per_m_k": [0.801, 0.81, 0.847], "by_temperature_w_per_m_k": {"100 K": 0.392, "150 K": 0.555, "200 K": 0.673, "250 K": 0.758, "300 K": 0.819, "400 K": 0.896, "500 K": 0.939, "600 K": 0.966}}, "dielectric_response": {"method": "Perturbation theory in r²SCAN+rVV10 by our DFT code, on a shifted 2×2×2 mesh, with the ions' part from the harmonic modes at Γ. One soft mode can dominate that part in a cell.", "known_error": "These weren't themselves checked against measurements. In 356 oxide cells both constants were a median 2% above those of a method in VASP, whose static constant erred by about 25% against measured oxides. That one was 1.6 to 1.8 times too high for five of nine films with much La or Zr, and only 0.4 to 0.6 of the four highest measured constants, those of Nb₂O₅, SrTa₂O₆, LaLuO₃ and a bismuth borate.", "electronic_dielectric_constant": 3.34, "static_dielectric_constant": 14.4, "mean_born_charges_e": {"Al": 2.66, "La": 3.94, "O": -2.11}}, "run_times": ["r²SCAN+rVV10 relaxation, perturbation theory with a field and Allen–Feldman sums in our DFT code (100 atoms): 428 s on 16 vCPUs (AMD EPYC)."]}